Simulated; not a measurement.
{"formula": "Sc2Ir5P2", "space_group": "P4/mmm", "property": "Bader charges", "method": {"name": "r²SCAN, with Bader's analysis of the density", "program": "our DFT code", "known_error": "In our tests on over 100 crystals, our DFT code's and VASP's mean charges of an element differed by 0.01 e in the median, and by about 0.3 e at most, in perchlorates, where our DFT code's match a calculation with all the electrons."}, "notes": ["Sites are numbered by element in the order of the structure's list, and are given only where an element's atoms differ by 0.05 e or more.", "A Bader charge is not an oxidation state: in a salt it's usually smaller, and in an alloy it also counts how the atoms share the space.", "Our own script averages the atoms' charges, and gives any maximum of the density on a bond between two like atoms of a non-metal or metalloid to those atoms.", "Electrons between the atoms, as in an electride, count as an atom's unless the density has a maximum there.", "The values leave out spin–orbit coupling."], "structure": {"cell": {"a": 4.006, "c": 8.431}, "sites": [["Sc", "1a", 0, 0, 0], ["Sc", "1b", 0, 0, 0.5], ["Ir", "1c", 0.5, 0.5, 0], ["Ir", "4i", 0, 0.5, 0.2374], ["P", "2h", 0.5, 0.5, 0.3689]], "relaxed_in": "r²SCAN", "starting_structure": "a calculated one from the Alexandria database"}, "values": {"mean_charges_e": {"Sc": 1.72, "Ir": -0.65, "P": -0.1}, "charges_of_unlike_sites_e": {"Sc1": 1.68, "Sc2": 1.76}, "mean_basin_volumes_Å3": {"Sc": 9.7, "Ir": 18.1, "P": 12.8}}, "ground_state": {"method": "r²SCAN", "program": "our DFT code", "energy_above_hull_meV_per_atom": 0, "magnetic_order": "none"}, "run_times": {"this_property": ["Our DFT code, r²SCAN single point with Bader charges (9 atoms, 648 k-points): 44 s on 4 vCPUs (AMD EPYC)."]}}